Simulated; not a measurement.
{"formula": "La2AuInSe5", "space_group": "Cmc2_1", "property": "Bader charges", "method": {"name": "r²SCAN+rVV10, with Bader's analysis of the density", "program": "our DFT code", "known_error": "In our tests on over 100 crystals, our DFT code's and VASP's mean charges of an element differed by 0.01 e in the median, and by about 0.3 e at most, in perchlorates, where our DFT code's match a calculation with all the electrons."}, "notes": ["Sites are numbered by element in the order of the structure's list, and are given only where an element's atoms differ by 0.05 e or more.", "A Bader charge is not an oxidation state: in a salt it's usually smaller, and in an alloy it also counts how the atoms share the space.", "Our own script averages the atoms' charges, and gives any maximum of the density on a bond between two like atoms of a non-metal or metalloid to those atoms.", "The values leave out spin–orbit coupling.", "The remaining notes are on the crystal's structure and ground state.", "The gap in r²SCAN+rVV10 is typically 20 to 30% too narrow, by our tests."], "values": {"mean_charges_e": {"La": 1.85, "Au": -0.11, "In": 1.17, "Se": -0.95}, "charges_of_unlike_sites_e": {"Se1": -0.93, "Se2": -1.0, "Se3": -0.77, "Se4": -0.94, "Se5": -1.13}, "mean_basin_volumes_Å3": {"La": 21.9, "Au": 24.0, "In": 18.2, "Se": 29.7}}, "structure": {"cell": {"a": 4.25, "b": 18.264, "c": 12.067}, "sites": [["La", "4a", 0, 0.1193, 0], ["La", "4a", 0, 0.1191, 0.3812], ["Au", "4a", 0, 0.2515, 0.5942], ["In", "4a", 0, 0.4105, 0.2094], ["Se", "4a", 0, 0.035, 0.614], ["Se", "4a", 0, 0.3034, 0.3505], ["Se", "4a", 0, 0.3116, 0.0287], ["Se", "4a", 0, 0.3705, 0.692], ["Se", "4a", 0, 0.4926, 0.3982]], "relaxed_in": "r²SCAN+rVV10", "starting_structure": "a calculated one from the Alexandria database"}, "ground_state": {"method": "r²SCAN+rVV10", "program": "our DFT code", "energy_above_hull_meV_per_atom": 73, "magnetic_order": "none"}, "run_times": {"this_property": ["Our DFT code, r²SCAN+rVV10 single point with Bader charges (18 atoms, 80 k-points): 31 s on 16 vCPUs (AMD EPYC)."]}}